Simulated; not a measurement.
{"formula": "In2ZrSe3", "space_group": "P2_1/m", "property": "band gap under pressure", "method": {"name": "r²SCAN+rVV10, from cells of slightly less and more volume with the shape and atoms relaxed, at 0 K", "program": "dft", "known_error": "In our tests of r²SCAN on nine mostly stiff crystals without moments, the gap's dE/d ln V was on average 1.0 eV from the measured one and its dE/dP 7 meV per GPa, though a soft crystal's error per GPa can be many times that."}, "notes": ["Its molecules, chains or layers are only weakly bound to one another, so the modulus, and any slope per GPa, is rough."], "caution": "Some of these results are doubtful; see the notes after them.", "structure": {"cell": {"a": 9.167, "b": 3.855, "c": 9.342, "beta": 99.78}, "sites": [["In", "2e", -0.0014, 0.25, 0.1819], ["In", "2e", 0.7485, 0.25, 0.5551], ["Zr", "2e", 0.4033, 0.25, 0.8272], ["Se", "2e", 0.1455, 0.25, 0.6555], ["Se", "2e", 0.4944, 0.25, 0.3283], ["Se", "2e", 0.6834, 0.25, -0.0011]], "relaxed_in": "r²SCAN+rVV10", "starting_structure": "a calculated one, made by putting other elements into a structure from the Materials Project or the Crystallography Open Database and relaxing it with the learned potential PET-OMat"}, "values": {"gap_slope_with_pressure_meV_per_GPa": -147, "gap_slope_with_log_volume_eV": 3.25, "least_direct_gap_slope_with_log_volume_eV": null, "hydrostatic_bulk_modulus_GPa": 22.1}, "ground_state": {"method": "r²SCAN+rVV10", "program": "dft", "energy_above_hull_meV_per_atom": 39, "band_gap_eV": 0.22, "magnetic_order": "none"}, "notes_on_the_results": {"notes": ["With 1% less and more volume (steps of 0.01 in ln V), and the shape and atoms relaxed, the pressure changes by +0.23 and −0.21 GPa, which is a bulk modulus of 22.1 GPa. Each 1% of volume changes a by 0.42%, b by 0.18% and c by 0.46%, and the angles too.", "The r²SCAN+rVV10 gap changes by −33 meV when squeezed and by +32 meV when stretched, so dE/d ln V is 3.25 eV and dE/dP is −147.1 meV per GPa.", "The least direct gap changes by −25 meV when squeezed and by +32 meV when stretched. Those make no single slope. The squeezed side alone gives a dE/d ln V of 2.52 eV and the stretched side 3.17, and neither counts as a result.", "The remaining notes are on the crystal's structure and ground state.", "The crystal's relaxation moved far from the starting structure.", "In r²SCAN+rVV10, a gap as narrow as this crystal's is often half the real one, or less."]}, "run_times": {"this_property": ["r²SCAN+rVV10 relaxation in a fixed cell, 9 runs (12 atoms, 120 k-points): from 12 s (1 step) to 39 s (7 steps) on 16 vCPUs, summing to 3.7 min.", "r²SCAN+rVV10 single point with band energies, 3 runs (12 atoms, 72 k-points, bands at 139 k-points): 13 to 18 s each on 16 vCPUs (AMD EPYC), summing to 47 s.", "Together these used 72 vCPU-minutes."]}}